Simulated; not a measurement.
{"title": "A matched pair for the selective deposition of HfO₂: Hf(OtBu)₄, with BuPO₃H₂ as the inhibitor, on Cu(111) and on HfO₂", "precursor": "Hf(OtBu)₄ [tetrakis(tert-butoxo)hafnium]", "inhibitor": "BuPO₃H₂ [butylphosphonic acid]", "co-reactant": "H₂O [water]", "series": ["Selective deposition: each precursor, after BuPO₃H₂ [butylphosphonic acid], on two surfaces. The first is bare Cu(111), and the second is amorphous HfO₂ with 6.7 OH per nm²", "Selective deposition: Hf(OtBu)₄ [tetrakis(tert-butoxo)hafnium], after each inhibitor, on two surfaces. The first is bare Cu(111), and the second is amorphous HfO₂ with 6.7 OH per nm²"], "method": "Plane-wave PAW DFT, on periodic slabs. Learned potentials quenched any glass and proposed the poses and paths, and r²SCAN+rVV10 refined the lowest, so it gives the structures, bond lengths and charges. The other functionals' energies are single points on those structures, with hybrids only where the slab has a gap. A lower pose or path may exist, and only a few sorts of first reaction were searched. On a layer those were up to three sorts at what is left of the surface, and one attack on the inhibitor.", "known_errors": "Such calculations failed our test of whether they predict a measured selectivity. A kinetic rule, which we fixed beforehand, turned their energies into a call of growth on one surface, on the other, or with no selectivity. It was right for 22 of 50 published cases (44%), where always saying “no selectivity” is right for 25. Of the 25 selective cases it got 6 and had 3 backwards, and it called 9 of the other 25 selective. Where all the functionals agreed it was right for 19 of 38. On 24 further cases it got 11, as does that same guess. This tests the slabs, the energies and that rule together, and says nothing of any one energy's accuracy. The simpler comparisons of rates that are given here weren't tested themselves, and neither they nor the methods' agreement should be read as a forecast of whether or where a film grows. Each surface is one small, ideal patch, which is taken to stay as it is. A rate is that of the most reactive site that was found, however scarce, so a face with few such sites can seem as reactive as one with many. Steps, grain boundaries, dirt, later reactions, the precursor's decomposition in the gas and the growth of nuclei are left out, so a ratio of first steps' rates isn't a film's selectivity. This method's transition states missed our check against measurements: r²SCAN+rVV10 put 18 of 19, mostly of small molecules on silicon and metals, lower against the gas than experiments do, and was off by 0.38 eV on average (76% of their mean size, or 3.7 decades in a rate at 250 °C), and rev-vdW-DF2 by 0.30 eV (59%). A second check judged r²SCAN+rVV10's mean errors by pass marks that we fixed beforehand. Its measurements are mostly of small molecules, and its desorptions mostly of weakly bound ones, near 200 K. The 55 free-energy barriers to desorption from metals were 22% off, mostly too high, which passes, but is no better than guessing one value for all (rev-vdW-DF2 was 30% off, mostly too low, and misses). Without Au and Ag r²SCAN+rVV10's error is 32%, which would miss. The 31 on bare oxides and graphite were 18% off, which passes (rev-vdW-DF2 was 29% off, and misses). The 20 prefactors of desorption were 1.5 decades off, mostly too high, which only just passes, but is no better than guessing one value for all. The 16 free-energy barriers to a first reaction on metals were 26% off, mostly too low, which misses (rev-vdW-DF2 was 26% off, mostly too low, and misses). The 14 free-energy barriers to a layer's decomposition on metals were 51% off, mostly too high, which misses, and is no better than guessing one value for all (rev-vdW-DF2 was 50% off, and misses). The worst was four times too high, in a perfect layer that left its fragments no free site, and 3 more layers gave no value. The 10 chances that a precursor reacts at a collision were 4.2 decades off, too high in 8, which misses, and is no better than guessing one value for all (rev-vdW-DF2 was 4.0 decades off, too high in 8, and misses). About half of those references are our estimates from the dose that saturates a face, whereas the calculation is for its best site. The 12 chances that H₂ or CH₄ reacts at a collision with a metal were 1.6 decades off, too high in 12, which passes (rev-vdW-DF2 was 1.0 decades off, too high in 10, and passes). The 43 full layers' densities were 27% off, which misses. On metals the outcome was right for 42 of 43 molecules that react on heating, and 18 of 27 that leave whole, which misses. Another 5 of its slowest cases hadn't ended. No rate was checked for a precursor of Mo, Ru or Hf, on a native oxide, or for any precursor on a layer.", "definitions": "Energies are electronic ones, in eV, with no zero-point term. A binding energy, a top and a reaction energy count from the surface and the molecule apart, and are negative where they lie lower. A reaction's top is its highest saddle, or what stands in for one, and its products may lie higher still. Its barrier is that top above the whole molecule's bound state, as it's given. No barrier was searched between that state and the gas or a path's start, so the desorption barrier is taken as the binding's size. A reaction's values are those of the site where its path was followed, and its product may lie lower at another. A table of the fastest reaction's rates takes each method's own fastest at each temperature. But on a layer each reaction's way in from the gas was followed too, and gives the top where it's the harder step. A layer's loss counts from the intact layer, with any co-reactant apart. It's that of one of the better-held molecules, so a weaker one may go sooner, and the last ones later. A method that has no value for it is given r²SCAN+rVV10's in the fates. Those and the uptakes are a freshly dosed layer's, before any co-reactant. A star marks what is bound to the surface, and ·H a molecule or ligand that has taken up a hydrogen.", "rates": {"about": "Rates are by transition-state theory, from each named method's energies on r²SCAN+rVV10's structures, with a value for each temperature. The spread is the range of the methods' logarithms. rev-vdW-DF2 and optB88-vdW are close kin, so their agreement shows little. Gases are ideal, with their translation, rigid rotation, symmetry number and spin. Calculated vibrations are r²SCAN+rVV10's harmonic ones, of the whole molecule and of the surface's light atoms that it engages. A small imaginary one counts as real, and any under 50 cm⁻¹ is raised to that. Estimated vibrations come from a rule of ours, which turns a gas's rigid motions into soft vibrations and is fitted to calculated ones, so their prefactors are only typical ones. On 919 calculated states, most of them outside that fit, it misses the free energy's thermal part by 12% on average (about 13-fold in a rate at 280 °C), and by far more with bulky ligands, so it's shifted to match a like calculated state where there is one. For a bulky precursor that is bonded or reacting on an insulator's layer, that shift instead comes from fits of ours to how tightly its structure is held, made on about 4,000 calculated states. With each face left out in turn, they miss those states' thermal part by 5% on average (about threefold in a rate at 250 °C). They're less sure in the most crowded states, and at a top that is no saddle. On a conductor's layer the same fits are used, and are less sure, since they were made on insulators. They're corrected there by half of their mean miss on the clean face, for that precursor or else for others. Every site is taken to cover 0.2 nm², to match the calculated one, to ignore its neighbours and to trap each molecule that strikes it while it's empty. Desorption follows from that by detailed balance. “At once” marks a constant over kT/h, about 10¹³ s⁻¹, where this theory fails and no spread is given. A reaction's rate is how fast an unreacted site is converted for good, if that were its only reaction. A product can fall back until its by-product leaves, or until a further step uses it up, which is assumed to take a second. Only the time that a site spends unreacted is counted, so a rate can exceed that step's. A reaction with no barrier, whose product lies below the bound molecule, is taken straight from the gas, with no wait as that molecule, so its rate is an upper limit. A layer's group that leaves as a molecule counts as lost only once it's in the gas. An H atom that splits off an arriving molecule on a metal is assumed not to return. The rate includes the wait for a molecule, so it can't exceed the collisions, and methods that all reach that limit may still differ on the barrier. Tunnelling, other conformers and a weakly bound molecule's free gliding are left out, so the spread isn't the whole error. These are single steps on an ideal face, and not rates of growth.", "celsius": [150, 250, 350], "pressures_Pa": {"precursor": 10, "inhibitor": 100, "co-reactant": 100}}, "surfaces": {"Cu(111)": {"is": "bare Cu(111)", "work_function_eV": {"r²SCAN+rVV10": 4.94}}, "HfO₂": {"is": "amorphous HfO₂ with 6.7 OH per nm²", "note": "This is one patch of 1.2 nm² of one glass, whose sites differ from each other and from other patches'.", "slab's_band_edges_from_the_vacuum_eV": {"r²SCAN+rVV10": {"highest_filled": -5.68, "lowest_empty": -1.39}, "HSE06-D3(BJ)": {"highest_filled": -6.37, "lowest_empty": -1.07}}}}, "precursor_on_the_clean_surfaces": {"Cu(111)": {"cell": "1.48 nm², 108 atoms before the gas, 3×3 k-points and 540 eV", "whole_molecule": {"held_by": "4 bonds between its Hf and the face's Cu and 2 bonds between its O and the face's Cu", "shortest_distances_Å": {"its Hf to the face's Cu": 2.94, "its O to the face's Cu": 2.05}, "its_most_stretched_bond": "Hf–O, by 10%", "bader_charge_of_the_bound_molecule_e": -0.1, "binding_energy_eV": {"r²SCAN+rVV10": -1.62, "rev-vdW-DF2": -0.87, "optB88-vdW": -1.29, "spread": "0.75 eV (46%)"}, "vibrations": "calculated", "desorption": {"log10_prefactor_per_second_at_250_C": 22.0, "log10_rate_constant_per_second": {"r²SCAN+rVV10": [2.8, 6.5, 8.9], "rev-vdW-DF2": [11.7, "at once", "at once"], "optB88-vdW": [6.7, 9.7, 11.6], "spread": [8.9, null, null]}}}, "fastest_reaction_by_r²SCAN+rVV10_at_250_C": {"equation": "Hf(OtBu)₄ → Hf(OtBu)₃* + OtBu*", "doubts": ["Some of these results are doubtful; see the notes after them."], "sort": "scission of its Hf–OtBu bond", "lengths_at_its_top_Å": {"Hf–O, parting": 3.09}, "bader_charge_of_the_gas's_atoms_at_its_end_e": -0.12, "reaction_energy_eV": {"r²SCAN+rVV10": -1.97, "rev-vdW-DF2": -1.26, "optB88-vdW": -1.66, "spread": "0.71 eV (36%)"}, "vibrations": "calculated", "log10_prefactor_per_second_at_250_C": 13.8, "notes_on_the_results": {"doubts": ["By r²SCAN+rVV10 at 250 °C its product mostly falls back, so its rate rests on the assumed further step, and would be higher if that is quicker, as when its parts move apart on the metal or one of them desorbs.", "On its path the molecule comes near its periodic image, so the values include that contact.", "Its reaction energy is that of a lower form of the product, to which no way was calculated."]}}, "other_reactions": [{"equation": "Hf(OtBu)₄ → C₁₆H₃₅HfO₄* + H*, by C–H scission", "doubts": ["Some of these results are doubtful; see the notes after them."], "r²SCAN+rVV10": {"reaction_energy_eV": -1.03}, "notes_on_the_results": {"doubts": ["Its reaction energy is that of a lower form of the product, to which no way was calculated."]}}]}, "HfO₂": {"cell": "2.39 nm², 210 atoms before the gas, 1×1 k-points and 540 eV", "whole_molecule": {"held_by": "2 bonds between its Hf and the face's O, 1 bond between its O and the face's Hf and 3 hydrogen bonds between its O and the face's H", "shortest_distances_Å": {"its Hf to the face's O": 2.16, "its O to the face's Hf": 2.27, "its O to the face's H": 1.61}, "its_most_stretched_bond": "Hf–O, by 17%", "bader_charge_of_the_bound_molecule_e": 0.02, "binding_energy_eV": {"r²SCAN+rVV10": -2.5, "rev-vdW-DF2": -1.85, "optB88-vdW": -2.44, "HSE06-D3(BJ)": -2.52, "ωB97M-V": -2.71, "spread": "0.86 eV (34%)"}, "vibrations": "calculated", "desorption": {"log10_prefactor_per_second_at_250_C": 25.4, "log10_rate_constant_per_second": {"r²SCAN+rVV10": [-3.1, 2.4, 6.1], "rev-vdW-DF2": [4.8, 8.7, 11.4], "optB88-vdW": [-2.4, 3.0, 6.5], "HSE06-D3(BJ)": [-3.2, 2.3, 6.0], "ωB97M-V": [-5.5, 0.4, 4.4], "spread": [10.3, 8.3, 7.0]}}}, "fastest_reaction_by_r²SCAN+rVV10_at_250_C": {"equation": "O–H* + Hf(OtBu)₄ → O–Hf(OtBu)₃* + tBuOH", "sort": "exchange of its OtBu with the face's O–H", "lengths_at_its_top_Å": {"O–H, parting": 1.21, "H–O, forming": 1.22}, "reaction_energy_with_the_by_product_in_the_gas_eV": {"r²SCAN+rVV10": -1.41, "rev-vdW-DF2": -1.07, "optB88-vdW": -1.36, "HSE06-D3(BJ)": -1.52, "ωB97M-V": -1.38, "spread": "0.45 eV (32%)"}, "desorption_barrier_of_the_by_product_eV": {"r²SCAN+rVV10": 0.82, "rev-vdW-DF2": 0.6, "optB88-vdW": 0.87, "HSE06-D3(BJ)": 0.81, "ωB97M-V": 0.93, "spread": "0.33 eV (40%)"}, "vibrations": "calculated", "log10_prefactor_per_second_at_250_C": 13.3, "notes_on_the_results": {"doubts": ["A neighbouring proton served, and at the path's end its group hasn't got the reacting group's own in return."]}}, "other_reactions": [{"equation": "Hf(OtBu)₄ → Hf(OtBu)₃* + OtBu*", "doubts": ["Its top is the highest structure on the lowest way through all that DFT's search calculated, and may be no true saddle.", "Some of these results are doubtful; see the notes after them."], "r²SCAN+rVV10": {"reaction_energy_eV": -1.97}, "notes_on_the_results": {"doubts": ["At 250 °C its product mostly falls back.", "Its reaction energy is that of a lower form of the product, to which no way was calculated."]}}]}}, "inhibitor_on_the_clean_surfaces": {"Cu(111)": {"cell": "1.48 nm², 108 atoms before the gas, 3×3 k-points and 540 eV", "whole_molecule": {"held_by": "1 bond between its O and the face's Cu", "shortest_distances_Å": {"its O to the face's Cu": 2.03}, "bader_charge_of_the_bound_molecule_e": -0.06, "binding_energy_eV": {"r²SCAN+rVV10": -1.35, "rev-vdW-DF2": -1.03, "optB88-vdW": -1.18, "spread": "0.32 eV (24%)"}, "vibrations": "calculated", "desorption": {"log10_prefactor_per_second_at_250_C": 18.6, "log10_rate_constant_per_second": {"r²SCAN+rVV10": [3.2, 6.1, 8.1], "rev-vdW-DF2": [7.0, 9.2, 10.7], "optB88-vdW": [5.2, 7.8, 9.5], "spread": [3.8, 3.1, 2.6]}}}, "fastest_reaction_by_r²SCAN+rVV10_at_250_C": {"equation": "BuPO₃H₂ → O₂P(OH)Bu* + H*, by O–H scission", "doubts": ["Some of these results are doubtful; see the notes after them."], "sort": "scission of its O–H bond", "lengths_at_its_top_Å": {"O–H, parting": 1.41}, "bader_charge_of_the_gas's_atoms_at_its_end_e": -0.98, "vibrations": "calculated", "log10_prefactor_per_second_at_250_C": 13.1, "notes_on_the_results": {"doubts": ["By r²SCAN+rVV10 at 250 °C its H could return within a second, so its rate holds only if that H is carried off.", "Its reaction energy is that of a lower form of the product, to which no way was calculated."]}}, "other_reactions": [{"equation": "BuPO₃H₂ → C₄H₁₀O₃P* + H*, by C–H scission", "doubts": ["Some of these results are doubtful; see the notes after them."], "notes_on_the_results": {"doubts": ["Its reaction energy is that of a lower form of the product, to which no way was calculated."]}}]}, "HfO₂": {"cell": "1.19 nm², 105 atoms before the gas, 1×1 k-points and 540 eV", "whole_molecule": {"held_by": "1 bond between its O and the face's Hf and 2 hydrogen bonds between its H and the face's O", "shortest_distances_Å": {"its O to the face's Hf": 2.17, "its H to the face's O": 1.44}, "its_most_stretched_bond": "O–H, by 10%", "bader_charge_of_the_bound_molecule_e": -0.06, "binding_energy_eV": {"r²SCAN+rVV10": -2.2, "rev-vdW-DF2": -1.91, "optB88-vdW": -2.15, "HSE06-D3(BJ)": -2.32, "ωB97M-V": -2.15, "spread": "0.41 eV (19%)"}, "vibrations": "calculated", "desorption": {"log10_prefactor_per_second_at_250_C": 20.8, "log10_rate_constant_per_second": {"r²SCAN+rVV10": [-5.4, -0.3, 3.0], "rev-vdW-DF2": [-1.9, 2.5, 5.4], "optB88-vdW": [-4.8, 0.1, 3.4], "HSE06-D3(BJ)": [-6.8, -1.5, 2.1], "ωB97M-V": [-4.7, 0.2, 3.5], "spread": [4.9, 4.0, 3.3]}}}, "fastest_reaction_by_r²SCAN+rVV10_at_250_C": {"equation": "OH* + BuPO₃H₂ → O₂P(OH)Bu* + H₂O", "doubts": ["Some of these results are doubtful; see the notes after them."], "sort": "condensation of its O–H with the face's O–H group", "lengths_at_its_top_Å": {"O–H, parting": 1.61, "H–O, forming": 0.99, "Hf–O, forming": 2.83}, "vibrations": "calculated and estimated", "log10_prefactor_per_second_at_250_C": 12.7, "notes_on_the_results": {"doubts": ["Another proposed path, which might be lower, came to nothing in DFT.", "One of its bonds parts where no saddle was located, so its saddle is that of another stage."]}}, "other_reactions": [{"equation": "BuPO₃H₂ → PC₄H₁₀O₃* + H*", "notes_on_the_results": {"doubts": ["No barrier was found."]}}, {"equation": "BuPO₃H₂ → O₂P(OH)Bu* + H*, by O–H scission", "doubts": ["Some of these results are doubtful; see the notes after them."], "notes_on_the_results": {"doubts": ["At 250 °C its product mostly falls back.", "Another proposed path, which might be lower, came to nothing in DFT."]}}]}}, "inhibitor_layers": {"Cu(111)": {"form": "a layer of PC₄H₁₀O₃ from BuPO₃H₂, held by O–Cu bonds (BuPO₃H₂ → PC₄H₁₀O₃* + ½ H₂)", "molecules_in_the_cell": 8, "molecules_per_nm2": 5.4, "height_Å": 8.6, "bonds_to_the_face": {"O–Cu": {"for_each_molecule": 2.2, "mean_Å": 2.08}}, "share_of_the_face_hidden_from_above": 1.0, "widest_opening_from_above_Å": 0.0, "widest_opening_with_one_missing_Å": 1.6, "energy_of_adding_the_first_eV": {"r²SCAN+rVV10": -1.5, "rev-vdW-DF2": -1.01, "optB88-vdW": -1.19, "spread": "0.49 eV (33%)"}, "loss_by_heat": {"equation": "C₄H₁₀O₃P* → C₄H₁₀O₂P* + O*", "doubts": ["An acid's layer on a metal may also decompose by C–H scission, which wasn't searched, and so may go far sooner than this.", "Some of these results are doubtful; see the notes after them."], "reaction_energy_eV": {"r²SCAN+rVV10": 2.04, "rev-vdW-DF2": 2.04, "optB88-vdW": 2.11, "spread": "0.07 eV (3%)"}, "vibrations": "calculated and estimated", "notes_on_the_results": {"doubts": ["By r²SCAN+rVV10 at 250 °C its product mostly falls back, so its rate of crossing is an upper limit on its decomposing by this path.", "In C₄H₁₀O₃P* → C₄H₁₀O₂P* + O* nothing was followed to the gas. Its products lie where the path ended, which may be far above their lowest places. So the molecule may decompose nearly as fast as it crosses that top.", "At the top of C₄H₁₀O₃P* → C₄H₉* + HO₃P* one of the face's Cu atoms is pulled 2.8 Å out of it. The top's energy includes that, so it isn't the reaction's on a flat face."]}}, "loss_by_H₂O": {"equation": "C₄H₁₀O₃P* + H₂O → BuPO₃H₂ + OH*", "doubts": ["Some of these results are doubtful; see the notes after them."], "note": "In r²SCAN+rVV10 its top is crossed far faster than this, and the rate is set by the escape of what leaves.", "reaction_energy_with_the_by_product_adsorbed_eV": {"r²SCAN+rVV10": 0.1, "rev-vdW-DF2": 0.28, "optB88-vdW": 0.27, "spread": "0.18 eV (180%)"}, "reaction_energy_with_the_by_product_in_the_gas_eV": {"r²SCAN+rVV10": 1.71, "rev-vdW-DF2": 1.5, "optB88-vdW": 1.9, "spread": "0.40 eV (23%)"}, "vibrations": "calculated", "notes_on_the_results": {"doubts": ["This is of H₂O's binding. The face has rearranged under the bound molecule, in that 2 of its Cu–O bonds parted. The binding includes that, and no barrier to it was searched for.", "The layer is crowded, in that its weakest molecule gains 0.6 eV less than a lone one in r²SCAN+rVV10. Any one molecule's loss can relieve that, so a fast loss may only thin the layer."]}}}, "HfO₂": {"form": "a layer of PC₄H₁₀O₃ from BuPO₃H₂, held by O–Hf bonds, in place of some of the face's OH (BuPO₃H₂ + OH* → PC₄H₁₀O₃* + H₂O)", "doubts": ["Some of these results are doubtful; see the notes after them."], "molecules_in_the_cell": 4, "molecules_per_nm2": 3.3, "height_Å": 5.4, "bonds_to_the_face": {"O–Hf": {"for_each_molecule": 2.0, "mean_Å": 2.19}}, "hydrogen_bonds": {"the face's O–H to its O": {"for_each_molecule": 0.5, "mean_Å": 2.08}, "its O–H to the face's O": {"for_each_molecule": 0.5, "mean_Å": 1.73}}, "share_of_the_face_hidden_from_above": 0.93, "widest_opening_from_above_Å": 1.6, "widest_opening_with_one_missing_Å": 3.3, "face's_protons_left_in_the_cell": {"O–H": 4}, "energy_of_adding_the_first_eV": {"r²SCAN+rVV10": -2.15, "rev-vdW-DF2": -1.81, "optB88-vdW": -2.03, "HSE06-D3(BJ)": -2.25, "ωB97M-V": -2.28, "spread": "0.47 eV (22%)"}, "loss_by_heat": {"equation": "C₄H₁₀O₃P* + H* → BuPO₃H₂", "doubts": ["Some of these results are doubtful; see the notes after them."], "note": "In r²SCAN+rVV10 its top is crossed far faster than this, and the rate is set by the escape of what leaves.", "reaction_energy_with_the_by_product_in_the_gas_eV": {"r²SCAN+rVV10": 4.0, "rev-vdW-DF2": 3.52, "optB88-vdW": 3.91, "HSE06-D3(BJ)": 4.0, "ωB97M-V": 4.18, "spread": "0.66 eV (16%)"}, "vibrations": "calculated and estimated", "notes_on_the_results": {"doubts": ["Its top has no imaginary vibration among the atoms that were moved, so it's very flat, or needs more of the face to move.", "The layer is crowded, in that its weakest molecule gains up to 0.8 eV less than a lone one in r²SCAN+rVV10. Any one molecule's loss can relieve that, so a fast loss may only thin the layer."]}}, "loss_by_H₂O": {"equation": "C₄H₁₀O₃P* + H₂O → BuPO₃H₂ + OH*", "doubts": ["Some of these results are doubtful; see the notes after them."], "note": "In r²SCAN+rVV10 its top is crossed far faster than this, and the rate is set by the escape of what leaves.", "reaction_energy_with_the_by_product_adsorbed_eV": {"rev-vdW-DF2": 0.0, "optB88-vdW": -0.08, "HSE06-D3(BJ)": 0.04, "ωB97M-V": -0.06}, "reaction_energy_with_the_by_product_in_the_gas_eV": {"r²SCAN+rVV10": 2.16, "rev-vdW-DF2": 1.96, "optB88-vdW": 2.25, "HSE06-D3(BJ)": 2.34, "ωB97M-V": 2.32, "spread": "0.38 eV (18%)"}, "vibrations": "calculated", "notes_on_the_results": {"doubts": ["Its saddle is very loose, or another motion's.", "This is of H₂O's binding. The face has rearranged under the bound molecule, in that 1 of its Hf–O bonds parted. The binding includes that, and no barrier to it was searched for.", "The layer is crowded, in that its weakest molecule gains up to 0.8 eV less than a lone one in r²SCAN+rVV10. Any one molecule's loss can relieve that, so a fast loss may only thin the layer."]}}, "notes_on_the_results": {"doubts": ["A proton moved as the first molecule relaxed, so that its energy is that of PC₄H₉O₃, and not quite its equation's.", "Its first molecule's energy is -2.15 eV in r²SCAN+rVV10, where the separate calculation of its reactions on the clean face gave -1.65, at another site or in another pose or cell."]}}}, "precursor_on_a_full_layer": {"Cu(111)": {"cell": "1.48 nm², with 252 atoms in the slab and its layer, 2×2 k-points and a cutoff of 540 eV", "not_searched": ["The products of an attack at the O that anchors the inhibitor, with a ligand going to the face's Cu didn't keep their bonds as DFT relaxed them."], "whole_molecule": {"held_by": "no bond or hydrogen bond, going by distances", "shortest_distances_Å": {"its H to an inhibitor's H": 2.22}, "height_of_its_Hf_above_the_undisturbed_layer's_highest_heavy_atom_Å": 4.6, "bader_charge_of_the_bound_molecule_e": 0.01, "binding_energy_eV": {"r²SCAN+rVV10": -0.64, "rev-vdW-DF2": -0.52, "optB88-vdW": -0.92, "spread": "0.40 eV (62%)"}, "vibrations": "estimated", "desorption": {"log10_rate_constant_per_second": {"r²SCAN+rVV10": ["at once", "at once", "at once"], "rev-vdW-DF2": ["at once", "at once", "at once"], "optB88-vdW": [11.2, "at once", "at once"]}}}}, "HfO₂": {"cell": "1.19 nm², with 169 atoms in the slab and its layer, 1×1 k-points and a cutoff of 540 eV", "doubts": ["Some of these results are doubtful; see the notes after them."], "not_searched": ["The clean face's reaction Hf(OtBu)₄ → Hf(OtBu)₃* + OtBu* wasn't searched here."], "whole_molecule": {"held_by": "no bond or hydrogen bond, going by distances", "shortest_distances_Å": {"its Hf to an inhibitor's H": 3.31}, "height_of_its_Hf_above_the_undisturbed_layer's_highest_heavy_atom_Å": 2.8, "bader_charge_of_the_bound_molecule_e": 0.02, "binding_energy_eV": {"r²SCAN+rVV10": -1.01, "rev-vdW-DF2": -0.88, "optB88-vdW": -1.4, "HSE06-D3(BJ)": -1.01, "ωB97M-V": -1.15, "spread": "0.52 eV (51%)"}, "vibrations": "estimated", "desorption": {"log10_prefactor_per_second_at_250_C": 20.8, "log10_rate_constant_per_second": {"r²SCAN+rVV10": [10.2, 12.2, "at once"], "rev-vdW-DF2": [11.7, "at once", "at once"], "optB88-vdW": [5.5, 8.4, 10.4], "HSE06-D3(BJ)": [10.1, 12.2, "at once"], "ωB97M-V": [8.5, 10.9, 12.4], "spread": [6.2, null, null]}}}, "fastest_reaction_by_r²SCAN+rVV10_at_250_C": {"equation": "[C₄H₁₀O₃P]H* + Hf(OtBu)₄ → [C₄H₁₀O₃P]Hf(OtBu)₃* + tBuOH, where the inhibitor's group is in square brackets", "doubts": ["Some of these results are doubtful; see the notes after them."], "sort": "an attack at the inhibitor's own O–H", "lengths_at_its_top_Å": {"O–H, parting": 1.4, "H–O, forming": 1.06, "Hf–O, forming": 2.86}, "reaction_energy_with_the_by_product_in_the_gas_eV": {"r²SCAN+rVV10": 0.42, "rev-vdW-DF2": 0.74, "optB88-vdW": 0.29, "HSE06-D3(BJ)": 0.46, "ωB97M-V": 0.22, "spread": "0.52 eV (124%)"}, "desorption_barrier_of_the_by_product_eV": {"r²SCAN+rVV10": 0.44, "rev-vdW-DF2": 0.21, "optB88-vdW": 0.51, "HSE06-D3(BJ)": 0.29, "ωB97M-V": 0.62, "spread": "0.41 eV (93%)"}, "vibrations": "calculated and estimated", "log10_prefactor_per_second_at_250_C": 10.3, "notes_on_the_results": {"doubts": ["Other bonds changed too, or an inhibitor was pushed up, and the energies include that."]}}, "notes_on_the_results": {"doubts": ["The bound precursor comes within 2.5 Å of its periodic image, so its energy includes that contact."]}}}, "precursor_on_a_layer_with_one_molecule_missing": {"Cu(111)": {"cell": "1.48 nm², with 234 atoms in the slab and its layer, 2×2 k-points and a cutoff of 540 eV", "whole_molecule": {"held_by": "no bond or hydrogen bond, going by distances", "shortest_distances_Å": {"its C to an inhibitor's H": 2.68}, "height_of_its_Hf_above_the_undisturbed_layer's_highest_heavy_atom_Å": 3.5, "bader_charge_of_the_bound_molecule_e": 0.02, "binding_energy_eV": {"r²SCAN+rVV10": -0.77, "rev-vdW-DF2": -0.66, "optB88-vdW": -1.11, "spread": "0.45 eV (58%)"}, "vibrations": "estimated", "desorption": {"log10_rate_constant_per_second": {"r²SCAN+rVV10": [12.9, "at once", "at once"], "rev-vdW-DF2": ["at once", "at once", "at once"], "optB88-vdW": [8.9, 11.2, 12.7]}}}, "notes_on_the_results": {"doubts": ["The search met a form of the layer that lies 0.76 eV below the one that it was given, and its energies count from that."]}}, "HfO₂": {"cell": "1.19 nm², with 153 atoms in the slab and its layer, 1×1 k-points and a cutoff of 540 eV", "doubts": ["Some of these results are doubtful; see the notes after them."], "not_searched": ["The clean face's reaction Hf(OtBu)₄ → Hf(OtBu)₃* + OtBu* wasn't searched here."], "whole_molecule": {"held_by": "hydrogen bonding of its O to an inhibitor's H", "shortest_distances_Å": {"its O to an inhibitor's H": 1.83}, "height_of_its_Hf_above_the_undisturbed_layer's_highest_heavy_atom_Å": 0.3, "bader_charge_of_the_bound_molecule_e": 0.05, "binding_energy_eV": {"r²SCAN+rVV10": -1.27, "rev-vdW-DF2": -1.07, "optB88-vdW": -1.69, "HSE06-D3(BJ)": -1.32, "ωB97M-V": -1.49, "spread": "0.62 eV (49%)"}, "vibrations": "estimated", "desorption": {"log10_prefactor_per_second_at_250_C": 20.8, "log10_rate_constant_per_second": {"r²SCAN+rVV10": [7.1, 9.7, 11.5], "rev-vdW-DF2": [9.4, 11.6, 13.1], "optB88-vdW": [2.0, 5.6, 8.0], "HSE06-D3(BJ)": [6.4, 9.2, 11.0], "ωB97M-V": [4.4, 7.6, 9.7], "spread": [7.4, 6.0, 5.1]}}}, "fastest_reaction_by_r²SCAN+rVV10_at_250_C": {"equation": "[C₄H₉O₃P]H* + Hf(OtBu)₄ → [C₄H₉O₃P]Hf(OtBu)₃* + tBuOH, where the inhibitor's group is in square brackets", "doubts": ["Some of these results are doubtful; see the notes after them."], "sort": "an attack at the inhibitor's own O–H", "lengths_at_its_top_Å": {"O–H, parting": 1.37, "H–O, forming": 1.08, "Hf–O, forming": 2.83}, "desorption_barrier_of_the_by_product_eV": {"r²SCAN+rVV10": 0.81, "rev-vdW-DF2": 0.74, "optB88-vdW": 0.99, "HSE06-D3(BJ)": 0.75, "ωB97M-V": 0.89, "spread": "0.25 eV (31%)"}, "vibrations": "calculated and estimated", "log10_prefactor_per_second_at_250_C": 10.7, "notes_on_the_results": {"doubts": ["Other bonds changed too, or an inhibitor was pushed up, and the energies include that."]}}, "other_reactions": [{"equation": "O–H* + Hf(OtBu)₄ → O–Hf(OtBu)₃* + tBuOH", "doubts": ["Some of these results are doubtful; see the notes after them."], "notes_on_the_results": {"doubts": ["Its saddle wasn't followed down to the reactants and the products.", "The search drew one of the face's own O atoms 3.1 Å up, and the energies include that. No barrier to that was calculated.", "The search drew one of the face's own O atoms 4.5 Å up in the products, and the energies include that. No barrier to that was calculated.", "Other bonds changed too, or an inhibitor was pushed up, and the energies include that."]}}], "notes_on_the_results": {"doubts": ["The bound precursor comes within 2.2 Å of its periodic image, so its energy includes that contact."]}}}, "comparison": {"about": "These are calculated steps on ideal slabs, and no forecast of whether or where a film grows, even where the methods agree. A rule that we built on such steps called 22 of 50 published cases of selective deposition rightly (44%), where always saying “no selectivity” gets 25. What follows comes from the same states as the rates above. The precursor's uptake is how often an empty site gains it for at least a second. Where the bound molecule stays that long, every collision is assumed to count, less any that a calculated saddle before that state turns back. Otherwise it's the collisions times the chance of its likeliest reaction that leaves its central atom there. It has a range where a product can fall back or carry that atom off, or where the whole molecule, if it ignored its neighbours, would fill most sites but leaves within a second, as the further step that uses that state up takes a second or no time. Where r²SCAN+rVV10 has a by-product leave within that second, its calculated exit is the further step, and gives no range. By our own criterion the inhibitor stays where a lone molecule takes the layer's form within 100 s at 100 Pa, and then can't return to the gas within a second. A form that loses an H to a metal, or an acidic one to a bare metallic nitride's N or a metal's adsorbed O (whose hop to the metal is assumed), stays instead unless it's over 0.2 eV uphill in free energy, with that H adsorbed or gone as H₂ at 0.1 Pa, and always where we lack the H's energy. The layer is then taken to be complete, unless heat removes one of its molecules, or takes one over the top of a scission on a metal (other than a β hydrogen's), within a second, which may only thin it, and the precursor then has no rate. Nor has it where a form that wouldn't last crosses such a top, or loses one of two fragments other than H, sooner than it returns to the gas. Otherwise, where no form stays the surface is taken to be clean, though a few molecules may still break there, and where only another form does, whose layer wasn't calculated, the precursor has no rate. A layer is full by our own cut-off on what a further molecule gains, and a missing molecule's site is as it was before the inhibitor came. Further bonds, cross-links and reactions of a molecule's leftover ligands are left out, and only a few sorts of loss were searched. A form that has given off a by-product is assumed not to return, though on a hydroxylated oxide it might, by taking a neighbouring OH's proton.", "the_inhibitor's_fate": {"Cu(111)": {"note": "These leave out a possible way of decomposing, which wasn't searched.", "r²SCAN+rVV10": ["stays", "stays", "stays"], "rev-vdW-DF2": ["stays but may not fill its layer", "stays but may not fill its layer", "stays but may not fill its layer"], "optB88-vdW": ["stays", "stays", "stays but may not fill its layer"]}, "HfO₂": {"r²SCAN+rVV10": ["stays", "stays", "stays"], "rev-vdW-DF2": ["stays", "stays", "stays"], "optB88-vdW": ["stays", "stays", "stays"], "HSE06-D3(BJ)": ["stays", "stays", "stays"], "ωB97M-V": ["stays", "stays", "stays"]}}, "log10_of_the_precursor's_uptake_on_Cu(111)_over_that_on_HfO₂": {"without the inhibitor": {"r²SCAN+rVV10": [0.0, -1.0, "-3.9 to -0.2"], "rev-vdW-DF2": [-5.1, "-7.8 to -4.9", "-9.4 to -5.1"], "optB88-vdW": [-0.5, "-4.0 to -1.0", "-6.5 to -2.1"], "spread": [5.1, 6.8, 5.5]}}, "at_250_C": {"the inhibitor": "By r²SCAN+rVV10, on Cu(111) the inhibitor stays, and on HfO₂ it stays. On Cu(111) the layer's form lasts only if the H that it loses is carried off. On Cu(111) the layer may decompose far sooner than calculated, by a scission that wasn't searched. On HfO₂ one more molecule would still lower the free energy, by up to 0.8 eV, so a real layer may be denser, and may block better. The film's own surface is like HfO₂, so in this model further doses of the inhibitor would fare on the film as they do there.", "without the inhibitor": "By r²SCAN+rVV10, on Cu(111) the precursor is taken up by reacting (Hf(OtBu)₄ → Hf(OtBu)₃* + OtBu*), at about 10^3 s⁻¹. On HfO₂ the precursor is taken up by reacting (O–H* + Hf(OtBu)₄ → O–Hf(OtBu)₃* + tBuOH), at about 10^4 s⁻¹. Its calculated uptake is at least tenfold faster on HfO₂ by all 3 methods. It's over 1 s⁻¹ on both by r²SCAN+rVV10 and optB88-vdW."}}, "run_times": {"about": "Measured hours of all the calculations that this pair draws on, most of which other records share. A card is a GPU.", "programs": ["dft", "dft", "PET-MAD-S 1.6.0", "dft-python", "simple-dftd3 1.7"], "r²SCAN+rVV10": {"core_hours": 5255.75}, "rev-vdW-DF2": {"core_hours": 412.37}, "optB88-vdW": {"core_hours": 529.38}, "HSE06-D3(BJ)": {"core_hours": 63.42, "card_hours": 0.36}, "ωB97M-V": {"core_hours": 339.32, "card_hours": 1.04}, "searches, and other runs": {"core_hours": 1978.82, "card_hours": 0.36}}}